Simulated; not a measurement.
{"material": "amorphous Hf₀.₅Mg₀.₅O₀.₉₁N₀.₃₉ on InGaAs₂", "family": "amorphous insulators on silicon, germanium and other cubic channels", "design": {"channel": "InGaAs2", "host": "Hf", "guest": "Mg", "share": 0.5, "nitrogen": 0.3}, "what": "one periodic stack of amorphous Hf₀.₅Mg₀.₅O₀.₉₁N₀.₃₉ and InGaAs₂(001), with two interfaces", "formula": "Ga24Hf34In24Mg34As40N30O69", "method": "A stack is periodic, with two abrupt interfaces on InGaAs₂(001), and has no native oxide, interlayer, hydrogen or fixed charge. Both of the channel's faces end in Ga and In. The insulator has just enough extra anions to take the electrons of the faces' cut bonds. The channel is an unstrained, ordered cell of eight atoms, and not a random alloy. The insulator was melted and quenched between the faces by the learned potential PET-MAD, with every mass set to 25 u, under restraints that keep the channel whole, its back bonds free of anions, the anions apart and the film unpolarised. Then r²SCAN relaxed it for up to about eight steps at one k-point, with the channel's inner planes held, and lined up the two sides by the potentials at their atoms. The insulator's edges are medians over 6 cells of the glass alone, which PET-MAD quenched and r²SCAN relaxed. They are from PBE0 with 1/ε∞ of exact exchange, in one snapshot of PET-MAD's zero-point and 300 K vibrations. The channel's edges are HSE06's at r²SCAN's lattice, with the valence edge raised as spin–orbit coupling raises r²SCAN's. The code is our DFT code, but for the channel's lattice and spin–orbit shift and the glass's ε∞, which are VASP's.", "check_against_measurements": {"summary": "This method failed its check, against internal photoemission from one group on 12 channels and photoemission from seven groups on silicon. Between channels, a change in the insulator's conduction edge over the channel's valence edge was 0.68 eV off (root mean square), where 0.5 was allowed and predicting no change gives 0.70. A change of insulator was 0.69 eV off for electrons, against 0.64, and 0.87 for holes, against 0.92. Without silica, both were about twice as far off as predicting no change. Against internal photoemission, the conduction edges of insulators other than silica lay 0.5 eV too low on silicon, on average, and 0.5 eV too high on germanium. Barriers for holes were 0.7 eV too high on average, and Al₂O₃'s and HfO₂'s on silicon 0.9 to 2.3 eV too high. Nine of the alloy channels weren't compared, SiGe among them. The channel's gap, which the barrier for electrons subtracts, is unchecked, as are the density, the permittivity and the bonds.", "properties": {}}, "caveats": ["The potential feels no long-range field, and it sets where the ions near the interface end up, and so the interface's dipole. Melting eight pairs again in r²SCAN moved their mean barriers by up to 0.7 eV, and the standard errors leave that out.", "A stack has a gap if r²SCAN gives it over 0.3 eV at its one k-point. The others are averaged in, and the mean is unsound if they are the majority.", "By our own rule, a cell is partly crystallised if its cations' strongest Bragg peak is over half a perfect crystal's. Glassy ones have 0.15 to 0.4 of it, and some lie between.", "The hybrid's gaps of these glasses can miss those of real films by about 2 eV either way. Silica's is 9.9 eV against a measured 8.9 (Afanas'ev and Stesmans, 2000)."], "against_photoemission": "This very pair wasn't compared. In the check's HfO₂ on InGaAs₂, the insulator's conduction edge over the channel's valence edge is within 0.1 eV of one group's measured value, and the barrier for holes is 0.55 eV above what follows from that group's gap of the insulator. Nitrogen moves the valence edge, and this design may miss by another amount.", "this_stack": {"electron_barrier_ev": 2.953, "hole_barrier_ev": 0.885, "r2scan_gap_at_one_k_point_ev": 1.038}, "mean_of_all_stacks": {"electron_barrier_ev": 2.397, "hole_barrier_ev": 1.441, "percent_with_a_gap": 100.0}, "partly_crystallised": false, "strongest_bragg_peak_of_the_cations": 0.305, "mean_atom_of_the_channel_faces": {"bonds_to_insulator_anions": 1.75, "bonds_to_insulator_cations": 0.312, "bonds_along_the_face": 0.0, "share_with_under_four_bonds": 0.25}, "largest_force_left_ev_angstrom": 0.43, "quench_ps": 13.8, "structure_from_learned_potential": {"lattice_angstrom": [[11.782, 0.0, 0.0], [0.0, 11.782, 0.0], [0.0, 0.0, 33.262]], "sites_fractional": [["Ga", 0.9891, 0.9822, 0.4432], ["In", 0.2904, 0.2729, 0.442], ["Ga", 0.9961, 0.4903, 0.4494], ["In", 0.3078, 0.8117, 0.4387], ["Ga", 0.4976, 0.0165, 0.4511], ["In", 0.7292, 0.2271, 0.4447], ["Ga", 0.489, 0.5075, 0.441], ["In", 0.7767, 0.7686, 0.4415], ["As", 0.1157, 0.3703, 0.4049], ["As", 0.3968, 0.1298, 0.3968], ["As", 0.1198, 0.8725, 0.3997], ["As", 0.3862, 0.6392, 0.3972], ["As", 0.6167, 0.3784, 0.4018], ["As", 0.8871, 0.127, 0.401], ["As", 0.6126, 0.8754, 0.4025], ["As", 0.8959, 0.6217, 0.4017], ["Ga", 0.9994, 0.25, 0.3554], ["In", 0.2521, 0.0052, 0.3545], ["Ga", 0.0055, 0.7483, 0.3542], ["In", 0.2462, 0.5018, 0.3561], ["Ga", 0.5058, 0.2553, 0.3532], ["In", 0.7477, 0.9987, 0.3562], ["Ga", 0.5084, 0.7567, 0.3535], ["In", 0.7528, 0.5017, 0.3558], ["As", 0.1151, 0.125, 0.3099], ["As", 0.385, 0.375, 0.3099], ["As", 0.1151, 0.625, 0.3099], ["As", 0.385, 0.875, 0.3099], ["As", 0.6151, 0.125, 0.3099], ["As", 0.885, 0.375, 0.3099], ["As", 0.6151, 0.625, 0.3099], ["As", 0.885, 0.875, 0.3099], ["Ga", 0.0, 0.0, 0.2657], ["In", 0.25, 0.25, 0.2657], ["Ga", 0.0, 0.5, 0.2657], ["In", 0.25, 0.75, 0.2657], ["Ga", 0.5, 0.0, 0.2657], ["In", 0.75, 0.25, 0.2657], ["Ga", 0.5, 0.5, 0.2657], ["In", 0.75, 0.75, 0.2657], ["As", 0.1151, 0.375, 0.2214], ["As", 0.385, 0.125, 0.2214], ["As", 0.1151, 0.875, 0.2214], ["As", 0.385, 0.625, 0.2214], ["As", 0.6151, 0.375, 0.2214], ["As", 0.885, 0.125, 0.2214], ["As", 0.6151, 0.875, 0.2214], ["As", 0.885, 0.625, 0.2214], ["Ga", 0.0, 0.25, 0.1771], ["In", 0.25, 0.0, 0.1771], ["Ga", 0.0, 0.75, 0.1771], ["In", 0.25, 0.5, 0.1771], ["Ga", 0.5, 0.25, 0.1771], ["In", 0.75, 0.0, 0.1771], ["Ga", 0.5, 0.75, 0.1771], ["In", 0.75, 0.5, 0.1771], ["As", 0.1151, 0.125, 0.1328], ["As", 0.385, 0.375, 0.1328], ["As", 0.1151, 0.625, 0.1328], ["As", 0.385, 0.875, 0.1328], ["As", 0.6151, 0.125, 0.1328], ["As", 0.885, 0.375, 0.1328], ["As", 0.6151, 0.625, 0.1328], ["As", 0.885, 0.875, 0.1328], ["Ga", 0.9913, 0.0128, 0.0928], ["In", 0.248, 0.2572, 0.0842], ["Ga", 0.9924, 0.5037, 0.0873], ["In", 0.2468, 0.7534, 0.0908], ["Ga", 0.4997, 0.0057, 0.0875], ["In", 0.7476, 0.2543, 0.0884], ["Ga", 0.4962, 0.4982, 0.0897], ["In", 0.7423, 0.7548, 0.0891], ["As", 0.1072, 0.3892, 0.037], ["As", 0.3992, 0.1356, 0.0368], ["As", 0.1197, 0.9015, 0.0534], ["As", 0.3713, 0.6163, 0.0477], ["As", 0.6202, 0.3904, 0.0418], ["As", 0.8786, 0.1221, 0.0441], ["As", 0.6083, 0.8769, 0.042], ["As", 0.8691, 0.6306, 0.0424], ["Ga", 0.9739, 0.2618, 0.0007], ["In", 0.2738, 0.9792, 0.0034], ["Ga", 0.993, 0.7836, 0.0165], ["In", 0.2026, 0.5702, 0.9976], ["Ga", 0.5503, 0.2457, 0.996], ["In", 0.7715, 0.9669, 0.9993], ["Ga", 0.474, 0.7491, 0.0056], ["In", 0.71, 0.5427, 0.9914], ["Hf", 0.8973, 0.3851, 0.5461], ["Hf", 0.5176, 0.9279, 0.7754], ["Mg", 0.6214, 0.4453, 0.8179], ["N", 0.3406, 0.7739, 0.6746], ["N", 0.0885, 0.8415, 0.8124], ["Mg", 0.1573, 0.0161, 0.8927], ["Hf", 0.6611, 0.1918, 0.5284], ["Mg", 0.4104, 0.2228, 0.5371], ["O", 0.2968, 0.9156, 0.5581], ["O", 0.2966, 0.7249, 0.7926], ["O", 0.921, 0.3464, 0.8709], ["N", 0.7231, 0.573, 0.74], ["O", 0.0822, 0.8066, 0.9026], ["Hf", 0.6312, 0.1439, 0.7109], ["Hf", 0.3439, 0.4184, 0.7652], ["O", 0.9636, 0.6153, 0.5834], ["Hf", 0.8074, 0.9819, 0.758], ["Hf", 0.1676, 0.1723, 0.6776], ["Mg", 0.7616, 0.5681, 0.8864], ["Hf", 0.2839, 0.4354, 0.6721], ["Hf", 0.5078, 0.8434, 0.686], ["N", 0.677, 0.9821, 0.8024], ["O", 0.6945, 0.3102, 0.7921], ["Mg", 0.2608, 0.8738, 0.8175], ["O", 0.3703, 0.4181, 0.4636], ["O", 0.5405, 0.3128, 0.5159], ["Hf", 0.8503, 0.601, 0.7836], ["O", 0.7879, 0.1723, 0.6313], ["O", 0.5122, 0.5748, 0.4905], ["N", 0.9904, 0.6342, 0.7455], ["Mg", 0.804, 0.5732, 0.6035], ["N", 0.0049, 0.1339, 0.6556], ["O", 0.9788, 0.3814, 0.6872], ["Mg", 0.7287, 0.6265, 0.6813], ["Hf", 0.2504, 0.8052, 0.9278], ["O", 0.1703, 0.0502, 0.7285], ["Mg", 0.9106, 0.9916, 0.6788], ["O", 0.0279, 0.9541, 0.577], ["O", 0.7735, 0.5093, 0.5494], ["Mg", 0.629, 0.4266, 0.5464], ["O", 0.8654, 0.4077, 0.6139], ["N", 0.7993, 0.0591, 0.55], ["O", 0.8145, 0.753, 0.8157], ["O", 0.7772, 0.0477, 0.9469], ["Mg", 0.454, 0.8981, 0.8758], ["Mg", 0.3333, 0.2078, 0.8494], ["Hf", 0.1196, 0.672, 0.7857], ["N", 0.3754, 0.9305, 0.4789], ["N", 0.4763, 0.5082, 0.7916], ["Hf", 0.3501, 0.137, 0.7527], ["O", 0.6076, 0.9413, 0.8898], ["Mg", 0.8724, 0.0593, 0.8499], ["O", 0.3572, 0.9982, 0.7921], ["N", 0.4683, 0.741, 0.572], ["O", 0.8589, 0.7958, 0.5592], ["Mg", 0.7517, 0.9033, 0.58], ["O", 0.9092, 0.6377, 0.8997], ["Hf", 0.0976, 0.585, 0.5441], ["Hf", 0.2233, 0.6865, 0.64], ["Mg", 0.6544, 0.0849, 0.9093], ["N", 0.8972, 0.6432, 0.6579], ["Hf", 0.7866, 0.304, 0.916], ["N", 0.5176, 0.8213, 0.8244], ["N", 0.8694, 0.9031, 0.4721], ["O", 0.3941, 0.984, 0.708], ["Mg", 0.855, 0.6464, 0.5257], ["O", 0.2841, 0.907, 0.876], ["Mg", 0.8374, 0.357, 0.8189], ["O", 0.3583, 0.3505, 0.8759], ["N", 0.2986, 0.3501, 0.5503], ["Hf", 0.6814, 0.8497, 0.846], ["O", 0.2643, 0.5975, 0.5204], ["Hf", 0.5045, 0.6421, 0.9149], ["O", 0.2589, 0.617, 0.94], ["Hf", 0.5077, 0.6162, 0.6139], ["O", 0.359, 0.5517, 0.6332], ["Mg", 0.9987, 0.5117, 0.8741], ["Mg", 0.9308, 0.1439, 0.5126], ["O", 0.7161, 0.315, 0.6916], ["O", 0.9239, 0.0407, 0.7946], ["O", 0.4515, 0.4738, 0.9286], ["O", 0.9097, 0.856, 0.9742], ["O", 0.5051, 0.1836, 0.8622], ["Mg", 0.5796, 0.7086, 0.5197], ["Hf", 0.0521, 0.257, 0.8981], ["N", 0.9241, 0.8838, 0.7255], ["N", 0.484, 0.7616, 0.7409], ["O", 0.7761, 0.5138, 0.8305], ["O", 0.502, 0.5072, 0.5675], ["Mg", 0.5584, 0.5946, 0.7465], ["Hf", 0.2384, 0.03, 0.5107], ["N", 0.2473, 0.0487, 0.649], ["N", 0.9851, 0.4909, 0.5046], ["N", 0.0688, 0.022, 0.4929], ["Hf", 0.876, 0.2375, 0.6787], ["O", 0.5444, 0.1628, 0.6609], ["O", 0.6487, 0.3908, 0.8763], ["Mg", 0.723, 0.962, 0.5003], ["N", 0.608, 0.2384, 0.9451], ["Mg", 0.7044, 0.3693, 0.6325], ["Mg", 0.1809, 0.9834, 0.5984], ["Hf", 0.4764, 0.9191, 0.5699], ["Mg", 0.981, 0.7254, 0.9394], ["O", 0.3181, 0.2578, 0.794], ["O", 0.7624, 0.1763, 0.8745], ["N", 0.2096, 0.5222, 0.7641], ["O", 0.0416, 0.7286, 0.5146], ["O", 0.9036, 0.4217, 0.7703], ["N", 0.5207, 0.1451, 0.7574], ["N", 0.1075, 0.8199, 0.6531], ["Hf", 0.3275, 0.6826, 0.733], ["O", 0.6387, 0.6773, 0.8837], ["Hf", 0.3841, 0.4766, 0.5223], ["N", 0.1509, 0.5497, 0.6696], ["Hf", 0.1674, 0.2845, 0.5777], ["Hf", 0.2287, 0.9124, 0.6902], ["O", 0.4234, 0.7863, 0.9185], ["N", 0.6235, 0.0929, 0.4766], ["Mg", 0.0398, 0.4663, 0.7381], ["O", 0.2105, 0.1202, 0.5628], ["Mg", 0.9631, 0.7917, 0.6097], ["O", 0.6607, 0.5324, 0.6305], ["Hf", 0.9735, 0.8794, 0.5227], ["O", 0.3396, 0.8187, 0.9879], ["O", 0.1978, 0.176, 0.8825], ["O", 0.1722, 0.7834, 0.7313], ["Mg", 0.4142, 0.0677, 0.6547], ["Hf", 0.9706, 0.7747, 0.8509], ["O", 0.0876, 0.6983, 0.9834], ["N", 0.0134, 0.6154, 0.8278], ["O", 0.9982, 0.0852, 0.8917], ["Mg", 0.4361, 0.6657, 0.8179], ["N", 0.8072, 0.2771, 0.5058], ["O", 0.6239, 0.8852, 0.5414], ["O", 0.2054, 0.3068, 0.6362], ["O", 0.7613, 0.467, 0.9383], ["Hf", 0.9115, 0.0853, 0.5984], ["O", 0.7268, 0.6985, 0.4946], ["O", 0.9891, 0.2274, 0.5616], ["Mg", 0.308, 0.7431, 0.5479], ["Mg", 0.908, 0.9703, 0.9243], ["O", 0.8518, 0.9016, 0.8736], ["O", 0.3927, 0.5219, 0.7125], ["O", 0.624, 0.9578, 0.7173], ["O", 0.3786, 0.6089, 0.8696], ["O", 0.5037, 0.9435, 0.628], ["O", 0.3146, 0.1665, 0.4918], ["O", 0.1993, 0.9601, 0.9482], ["O", 0.5718, 0.6569, 0.9733], ["O", 0.1851, 0.6951, 0.5829], ["Hf", 0.9964, 0.5002, 0.6406], ["Hf", 0.9977, 0.7426, 0.6998], ["Mg", 0.7505, 0.3988, 0.7425], ["N", 0.8114, 0.1147, 0.7177], ["Mg", 0.0507, 0.9537, 0.7674], ["Mg", 0.615, 0.171, 0.8131], ["O", 0.5202, 0.1032, 0.5638], ["O", 0.1301, 0.4229, 0.8972], ["O", 0.6606, 0.2922, 0.5824], ["O", 0.8516, 0.9384, 0.6269], ["Hf", 0.2937, 0.491, 0.8978], ["N", 0.2899, 0.2861, 0.712], ["Hf", 0.5158, 0.3215, 0.8993], ["N", 0.9437, 0.2724, 0.9477], ["O", 0.0734, 0.4359, 0.5809], ["O", 0.5933, 0.7209, 0.6583], ["Mg", 0.6247, 0.1499, 0.6112]]}, "structure_after_r2scan": {"lattice_angstrom": [[11.782, 0.0, 0.0], [0.0, 11.782, 0.0], [0.0, 0.0, 33.262]], "sites_fractional": [["Ga", 0.9896, 0.9744, 0.443], ["In", 0.2911, 0.2634, 0.4423], ["Ga", 0.9938, 0.4916, 0.4478], ["In", 0.3074, 0.7999, 0.4367], ["Ga", 0.5006, 0.0094, 0.45], ["In", 0.7321, 0.2199, 0.447], ["Ga", 0.4911, 0.4975, 0.4416], ["In", 0.777, 0.7631, 0.4394], ["As", 0.1148, 0.3647, 0.4055], ["As", 0.3992, 0.1263, 0.3958], ["As", 0.1198, 0.8667, 0.3988], ["As", 0.3897, 0.6301, 0.3965], ["As", 0.6194, 0.3708, 0.4022], ["As", 0.8883, 0.1228, 0.4009], ["As", 0.6125, 0.8709, 0.401], ["As", 0.8976, 0.6204, 0.3985], ["Ga", 0.998, 0.2482, 0.3558], ["In", 0.2508, 0.0033, 0.3553], ["Ga", 0.0054, 0.749, 0.3532], ["In", 0.2442, 0.4982, 0.3572], ["Ga", 0.5057, 0.2548, 0.3534], ["In", 0.7479, 0.9983, 0.3567], ["Ga", 0.5062, 0.7535, 0.3532], ["In", 0.7506, 0.4986, 0.3562], ["As", 0.1151, 0.125, 0.3099], ["As", 0.385, 0.375, 0.3099], ["As", 0.1151, 0.625, 0.3099], ["As", 0.385, 0.875, 0.3099], ["As", 0.6151, 0.125, 0.3099], ["As", 0.885, 0.375, 0.3099], ["As", 0.6151, 0.625, 0.3099], ["As", 0.885, 0.875, 0.3099], ["Ga", 0.0, 0.0, 0.2657], ["In", 0.25, 0.25, 0.2657], ["Ga", 0.0, 0.5, 0.2657], ["In", 0.25, 0.75, 0.2657], ["Ga", 0.5, 0.0, 0.2657], ["In", 0.75, 0.25, 0.2657], ["Ga", 0.5, 0.5, 0.2657], ["In", 0.75, 0.75, 0.2657], ["As", 0.1151, 0.375, 0.2214], ["As", 0.385, 0.125, 0.2214], ["As", 0.1151, 0.875, 0.2214], ["As", 0.385, 0.625, 0.2214], ["As", 0.6151, 0.375, 0.2214], ["As", 0.885, 0.125, 0.2214], ["As", 0.6151, 0.875, 0.2214], ["As", 0.885, 0.625, 0.2214], ["Ga", 0.0, 0.25, 0.1771], ["In", 0.25, 0.0, 0.1771], ["Ga", 0.0, 0.75, 0.1771], ["In", 0.25, 0.5, 0.1771], ["Ga", 0.5, 0.25, 0.1771], ["In", 0.75, 0.0, 0.1771], ["Ga", 0.5, 0.75, 0.1771], ["In", 0.75, 0.5, 0.1771], ["As", 0.1151, 0.125, 0.1328], ["As", 0.385, 0.375, 0.1328], ["As", 0.1151, 0.625, 0.1328], ["As", 0.385, 0.875, 0.1328], ["As", 0.6151, 0.125, 0.1328], ["As", 0.885, 0.375, 0.1328], ["As", 0.6151, 0.625, 0.1328], ["As", 0.885, 0.875, 0.1328], ["Ga", 0.993, 0.0092, 0.093], ["In", 0.2506, 0.2536, 0.0849], ["Ga", 0.9919, 0.5035, 0.0873], ["In", 0.252, 0.7486, 0.0892], ["Ga", 0.5008, 0.0004, 0.0856], ["In", 0.7468, 0.254, 0.0883], ["Ga", 0.4963, 0.4969, 0.0879], ["In", 0.7413, 0.7532, 0.0862], ["As", 0.1101, 0.3861, 0.0391], ["As", 0.3924, 0.1284, 0.0372], ["As", 0.118, 0.8959, 0.0535], ["As", 0.3734, 0.6131, 0.0442], ["As", 0.6189, 0.3824, 0.0413], ["As", 0.878, 0.118, 0.0456], ["As", 0.6055, 0.872, 0.0366], ["As", 0.871, 0.6241, 0.0408], ["Ga", 0.9908, 0.2466, 0.0038], ["In", 0.2649, 0.9748, 0.0013], ["Ga", 0.9917, 0.7831, 0.0147], ["In", 0.1958, 0.5637, 0.9974], ["Ga", 0.543, 0.2349, 0.9964], ["In", 0.771, 0.9738, 0.9965], ["Ga", 0.4735, 0.7371, 0.9951], ["In", 0.7246, 0.5152, 0.9876], ["Hf", 0.906, 0.3735, 0.546], ["Hf", 0.5141, 0.9013, 0.7787], ["Mg", 0.6129, 0.4283, 0.8185], ["N", 0.3393, 0.7466, 0.6759], ["N", 0.0893, 0.8228, 0.8129], ["Mg", 0.1497, 0.9856, 0.8904], ["Hf", 0.6681, 0.1734, 0.5302], ["Mg", 0.4171, 0.2025, 0.5371], ["O", 0.3073, 0.8966, 0.5551], ["O", 0.2927, 0.6984, 0.7943], ["O", 0.9221, 0.3104, 0.875], ["N", 0.7236, 0.5477, 0.7427], ["O", 0.0659, 0.7954, 0.9034], ["Hf", 0.6284, 0.1127, 0.7128], ["Hf", 0.3406, 0.3927, 0.766], ["O", 0.9769, 0.6005, 0.5858], ["Hf", 0.8007, 0.9452, 0.7594], ["Hf", 0.1663, 0.145, 0.6777], ["Mg", 0.7506, 0.5265, 0.8892], ["Hf", 0.2823, 0.4078, 0.6709], ["Hf", 0.5046, 0.8174, 0.6883], ["N", 0.6733, 0.9567, 0.8053], ["O", 0.6865, 0.2902, 0.7947], ["Mg", 0.2618, 0.8476, 0.8192], ["O", 0.3739, 0.4059, 0.4625], ["O", 0.5474, 0.2958, 0.5161], ["Hf", 0.8469, 0.5762, 0.7868], ["O", 0.7905, 0.1545, 0.6324], ["O", 0.5138, 0.562, 0.4907], ["N", 0.9893, 0.6043, 0.7497], ["Mg", 0.8126, 0.5581, 0.6036], ["N", 0.0012, 0.1051, 0.6573], ["O", 0.9726, 0.3536, 0.6913], ["Mg", 0.7272, 0.5977, 0.683], ["Hf", 0.2392, 0.7833, 0.9309], ["O", 0.1666, 0.0228, 0.7279], ["Mg", 0.9077, 0.959, 0.6794], ["O", 0.0329, 0.9339, 0.5762], ["O", 0.7772, 0.4944, 0.5493], ["Mg", 0.6339, 0.4077, 0.5491], ["O", 0.8748, 0.3912, 0.6111], ["N", 0.802, 0.0401, 0.5498], ["O", 0.8119, 0.7353, 0.8146], ["O", 0.7872, 0.064, 0.9439], ["Mg", 0.4521, 0.8601, 0.8811], ["Mg", 0.3387, 0.1824, 0.8501], ["Hf", 0.1187, 0.6414, 0.7896], ["N", 0.3742, 0.9242, 0.4734], ["N", 0.4697, 0.4895, 0.79], ["Hf", 0.3482, 0.1107, 0.7534], ["O", 0.6025, 0.9177, 0.8938], ["Mg", 0.8622, 0.0372, 0.8484], ["O", 0.3539, 0.9721, 0.7934], ["N", 0.475, 0.7201, 0.5734], ["O", 0.864, 0.7739, 0.5558], ["Mg", 0.758, 0.8829, 0.5781], ["O", 0.8929, 0.589, 0.9119], ["Hf", 0.101, 0.575, 0.5434], ["Hf", 0.2218, 0.6612, 0.6407], ["Mg", 0.6285, 0.0744, 0.9032], ["N", 0.8945, 0.611, 0.6617], ["Hf", 0.8068, 0.2401, 0.9237], ["N", 0.5121, 0.7951, 0.8276], ["N", 0.872, 0.8918, 0.4706], ["O", 0.3916, 0.9578, 0.7085], ["Mg", 0.8496, 0.6259, 0.5208], ["O", 0.2819, 0.8691, 0.8792], ["Mg", 0.8312, 0.3267, 0.8235], ["O", 0.3543, 0.3258, 0.8776], ["N", 0.3063, 0.3288, 0.5505], ["Hf", 0.679, 0.8236, 0.8497], ["O", 0.2688, 0.5757, 0.521], ["Hf", 0.5088, 0.6071, 0.9146], ["O", 0.2406, 0.5998, 0.9384], ["Hf", 0.5102, 0.5928, 0.6153], ["O", 0.3612, 0.5246, 0.6331], ["Mg", 0.9905, 0.4861, 0.8794], ["Mg", 0.9325, 0.1265, 0.5141], ["O", 0.7188, 0.2886, 0.6936], ["O", 0.918, 0.0098, 0.7943], ["O", 0.4321, 0.4476, 0.9354], ["O", 0.901, 0.8531, 0.974], ["O", 0.5109, 0.1663, 0.8645], ["Mg", 0.5841, 0.6923, 0.5202], ["Hf", 0.0636, 0.2308, 0.8974], ["N", 0.9219, 0.8512, 0.7261], ["N", 0.4802, 0.7379, 0.743], ["O", 0.7763, 0.4853, 0.8333], ["O", 0.5051, 0.4883, 0.5677], ["Mg", 0.5614, 0.5807, 0.7497], ["Hf", 0.2428, 0.015, 0.5086], ["N", 0.2456, 0.0214, 0.6484], ["N", 0.974, 0.497, 0.5019], ["N", 0.0712, 0.0111, 0.492], ["Hf", 0.8739, 0.2048, 0.6835], ["O", 0.5445, 0.1365, 0.6624], ["O", 0.6042, 0.4218, 0.8783], ["Mg", 0.7251, 0.9475, 0.4999], ["N", 0.5956, 0.2102, 0.9463], ["Mg", 0.7175, 0.3459, 0.6333], ["Mg", 0.1886, 0.9633, 0.5956], ["Hf", 0.4814, 0.898, 0.5713], ["Mg", 0.9672, 0.7063, 0.9393], ["O", 0.321, 0.2323, 0.7945], ["O", 0.7532, 0.1603, 0.8722], ["N", 0.2037, 0.4914, 0.7682], ["O", 0.064, 0.725, 0.5129], ["O", 0.9007, 0.3908, 0.7745], ["N", 0.5189, 0.1159, 0.7587], ["N", 0.1055, 0.7913, 0.6543], ["Hf", 0.3246, 0.6545, 0.735], ["O", 0.6429, 0.6581, 0.8857], ["Hf", 0.3892, 0.4561, 0.523], ["N", 0.1506, 0.522, 0.6692], ["Hf", 0.1704, 0.2645, 0.576], ["Hf", 0.226, 0.8853, 0.6906], ["O", 0.4253, 0.7497, 0.9256], ["N", 0.6278, 0.0805, 0.4759], ["Mg", 0.0368, 0.4341, 0.744], ["O", 0.2176, 0.1013, 0.5609], ["Mg", 0.9737, 0.7758, 0.6087], ["O", 0.6668, 0.5088, 0.6297], ["Hf", 0.9794, 0.8637, 0.522], ["O", 0.332, 0.8137, 0.9877], ["O", 0.2031, 0.1421, 0.8809], ["O", 0.1696, 0.7525, 0.7322], ["Mg", 0.4136, 0.0418, 0.6563], ["Hf", 0.9701, 0.7649, 0.8498], ["O", 0.0885, 0.7001, 0.9815], ["N", 0.0111, 0.6008, 0.8346], ["O", 0.9931, 0.0648, 0.8881], ["Mg", 0.4304, 0.6401, 0.8197], ["N", 0.8138, 0.2616, 0.5059], ["O", 0.6263, 0.8648, 0.5402], ["O", 0.1956, 0.2832, 0.6352], ["O", 0.7621, 0.4017, 0.9411], ["Hf", 0.9149, 0.0682, 0.6], ["O", 0.7246, 0.684, 0.4904], ["O", 0.9906, 0.2038, 0.5631], ["Mg", 0.3154, 0.721, 0.5483], ["Mg", 0.9109, 0.9556, 0.9232], ["O", 0.8434, 0.882, 0.8754], ["O", 0.3785, 0.4935, 0.7129], ["O", 0.6228, 0.9298, 0.7196], ["O", 0.3806, 0.5807, 0.8717], ["O", 0.5054, 0.9206, 0.6292], ["O", 0.3195, 0.1521, 0.4901], ["O", 0.1855, 0.9429, 0.9479], ["O", 0.5801, 0.6279, 0.9724], ["O", 0.193, 0.6783, 0.5831], ["Hf", 0.991, 0.4747, 0.6474], ["Hf", 0.9993, 0.712, 0.703], ["Mg", 0.7492, 0.373, 0.7455], ["N", 0.8072, 0.0795, 0.719], ["Mg", 0.0479, 0.9302, 0.7672], ["Mg", 0.6127, 0.1478, 0.8134], ["O", 0.5266, 0.0825, 0.564], ["O", 0.1297, 0.3966, 0.8969], ["O", 0.6643, 0.2709, 0.5835], ["O", 0.8552, 0.9138, 0.6255], ["Hf", 0.289, 0.4669, 0.8998], ["N", 0.2874, 0.2552, 0.7108], ["Hf", 0.5095, 0.309, 0.9021], ["N", 0.9732, 0.2341, 0.9506], ["O", 0.0757, 0.4095, 0.567], ["O", 0.5913, 0.6927, 0.6612], ["Mg", 0.6262, 0.1286, 0.613]]}, "definitions": "The barrier for holes is the channel's valence edge less the insulator's, and that for electrons is the insulator's conduction edge less the channel's. By our own rule, the glass's valence edge passes over one filled level for every 20 anions, which in oxides usually puts it 0.2 to 0.7 eV under the highest, and with nitrogen can put it further. Its conduction edge passes over up to as many empty levels that are spread over fewer than ten atoms.", "run_times": ["r²SCAN and HSE06 on the channel's crystal in our DFT code (8 atoms): 279 s on 16 vCPUs (AMD EPYC).", "melt, quench and vibrations of the glass with PET-MAD, 6 runs (115 atoms): 2,309 to 3,335 s each on 4 vCPUs (AMD EPYC).", "r²SCAN relaxation of the glass in our DFT code, 6 runs (115 atoms): 183 to 632 s each on 16 vCPUs (AMD EPYC, Intel Xeon).", "levels of the glass in our DFT code, once with HSE06 and twice with dielectric-dependent PBE0, 6 runs (115 atoms): 439 to 1,338 s each on 16 vCPUs (AMD EPYC, Intel Xeon).", "melt and quench of the insulator on the channel with PET-MAD, 10 runs (255 atoms): 641 to 2,987 s each on 16 vCPUs (AMD EPYC, Intel Xeon).", "r²SCAN relaxation of the stack in our DFT code, 10 runs (255 atoms): 473 to 899 s each on 16 vCPUs (AMD EPYC, Intel Xeon)."]}